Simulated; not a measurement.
{"formula": "Gd4B3C4", "space_group": "P2/m", "property": "magnetic ground state among collinear orders", "method": {"name": "r²SCAN", "program": "dft", "known_error": "On compounds whose moments are Gd's in our tests, it told rightly whether a magnet has a net moment or is an antiferromagnet in 74 of 88, and gave a net moment to 14 of the 68 antiferromagnets. Its competing phases and elements may have used one too. Put on one zero, their energies agreed within 0.13 meV per atom in nine of ten, but about one magnetic run in fifty ended in another state."}, "notes": ["The moments are spins alone, and a site's is that within a sphere whose radius is about 0.4 of its atom's shortest bond.", "A label such as Gd1 counts that element's sites, in the structure's order.", "r²SCAN can choose the wrong magnetic order in a metal."], "caution": "Some of these results are doubtful; see the notes after them.", "structure": {"cell": {"a": 3.651, "b": 3.66, "c": 11.967, "beta": 97.18}, "sites": [["Gd", "2m", 0.2384, 0, 0.3466], ["Gd", "2n", 0.3522, 0.5, 0.8648], ["B", "1a", 0, 0, 0], ["B", "2n", 0.1788, 0.5, 0.5492], ["C", "2m", 0.1349, 0, 0.1208], ["C", "2n", 0.2676, 0.5, 0.6718]], "relaxed_in": "r²SCAN", "starting_structure": "a measured one from the Crystallography Open Database"}, "values": {"magnetic_order": "antiferromagnetic", "kind_of_order_is_decided_in_this_method": false, "net_moment_μB_per_formula_unit": 0.0, "site_moments_μB": {"Gd1": [6.96, -6.96], "Gd2": [6.87, -6.87], "C1": [0.06, -0.06], "C2": [0.06, -0.06]}, "list_of_orders": [{"order": "the ground state's order (spins opposed in none of the Gd2–Gd2 pairs at 3.28 Å, none of the Gd1–Gd2 pairs at 3.60 Å and all of the Gd1–Gd1 pairs at 3.92 Å)", "energy_meV_per_magnetic_atom": -2.8}, {"order": "parallel spins", "energy_meV_per_magnetic_atom": 0}, {"order": "spins opposed in all of the Gd2–Gd2 pairs at 3.28 Å, half of the Gd1–Gd2 pairs at 3.60 Å and all of the Gd1–Gd1 pairs at 3.92 Å", "energy_meV_per_magnetic_atom": 0.7}]}, "ground_state": {"method": "r²SCAN", "program": "dft", "energy_above_hull_meV_per_atom": 5}, "notes_on_the_results": {"notes": ["By their coarse meshes of k-points, the list's energies can be several meV off.", "The crystal's relaxation began in space group P-1 with 11 atoms in the primitive cell, and ended within 0.03 Å of the higher symmetry of space group P2/m.", "The magnetic order is undecided, since the lowest states are too close to rank with confidence. One of them has a net moment of 28.2 μB per formula unit, and the values are for another. Spins are parallel out to 3.66 Å, and opposed in all of the Gd1–Gd1 pairs at 3.92 Å and in all at 4.26 Å.", "This is the lowest state found from 26 collinear starts. The list's distances and energies, per Gd, are from rougher runs with fewer k-points, on the structure relaxed from parallel spins. With the two compared states relaxed and with the full k-points, this state lies 3.0 meV per Gd below parallel spins. The list leaves out further states, from +1.0 up."]}}